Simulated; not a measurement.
{"formula": "HgTaI6", "space_group": "C2/m", "property": "refractive index and optical absorption", "method": {"name": "r²SCAN+rVV10 by independent particles, moved to HSE06's gap, without excitons, local fields, phonons or spin–orbit coupling", "program": "dft", "known_error": "We have no test on magnets, and in our tests on 54 other crystals with direct gaps over 1.2 eV, it missed the refractive index measured below the gap by 3% on average."}, "notes": ["Spin–orbit coupling, which is left out, may change the gap and this spectrum.", "The onsets share the error of HSE06's gap. In our one test on a magnet of a 4d or 5d metal HSE06's gap was about 2 eV wider than the measured one, and in 44 magnetic insulators of 3d metals it missed by 0.7 eV on average.", "The remaining notes are on the crystal's structure and ground state.", "Without a U, the gap in r²SCAN+rVV10 of a compound with moments on an open d shell can be several times too narrow.", "The magnetic orders were compared without spin–orbit coupling, which is strong on Ta, and can change which is lowest.", "r²SCAN+rVV10 can choose the wrong magnetic order, or give one to a crystal that really has none."], "caution": "Some of these results are doubtful; see the notes after them.", "structure": {"cell": {"a": 7.431, "b": 12.093, "c": 7.353, "beta": 111.04}, "sites": [["Hg", "2a", 0, 0, 0], ["Ta", "2d", 0, 0.5, 0.5], ["I", "4i", 0.2731, 0, 0.7205], ["I", "8j", 0.231, 0.3369, 0.738]], "relaxed_in": "r²SCAN+rVV10", "starting_structure": "a calculated one from the Alexandria database"}, "values": {"refractive_index_at_long_wavelengths": 3.16, "electronic_permittivity": 10.7, "refractive_index_at_589_nm": 2.26, "refractive_index_at_589_nm_by_polarisation": {"at 55° from a": 0.44, "along b": 3.01, "at 34° from c": 3.32}, "birefringence_at_long_wavelengths": 1.868, "birefringence_at_589_nm": 2.885, "abbe_number": null, "onset_of_direct_absorption_at_1_per_μm_eV": 1.25, "onset_above_band_gap_eV": 0.05, "onset_of_direct_absorption_at_10_per_μm_eV": 1.25, "direct_absorption_at_589_nm_per_μm": 16, "efficiency_of_an_ideal_solar_cell_0.5_μm_thick_by_direct_absorption_percent": 31.3}, "ground_state": {"method": "r²SCAN+rVV10", "program": "dft", "energy_above_hull_meV_per_atom": 55, "magnetic_order": "antiferromagnetic"}, "notes_on_the_results": {"notes": ["Every transition is moved up by 0.61 eV, which makes the least direct gap 1.25 eV, as in HSE06. The band gap in HSE06 is 1.20 eV, and without phonons nothing is absorbed between the two.", "The transition across r²SCAN+rVV10's least direct gap is allowed: its Kane energy 2|p|²/m is 2.27 eV, as a mean over polarisations.", "Some polarisation reaches 1 per μm at 1.25 eV, and at 1.84 eV all of them do, a spread of 0.59 eV. The first polarisation lies at 55° from a and the last along b, 90° apart.", "Up to 8 eV, the mean ε₂, smoothed by 0.1 eV, has peaks of 28 at 1.3 eV, 6.1 at 2.7 eV, 3.6 at 4.9 eV and 5.6 at 6.5 eV.", "Light of 589 nm lies above the direct gap, so the index there is the real part of a complex one, which we haven't tested and which can change fast with the wavelength. The mean index rises by 0.4591 from 656 to 486 nm, for an Abbe number of 2.8, which doesn't count, since the crystal absorbs at or near those wavelengths.", "The mean indices, the absorption, its onsets and the efficiency are from n and k averaged over the three principal polarisations, whose permittivities are the eigenvalues of the complex tensor. The electronic permittivity is the mean of those eigenvalues in the static limit, and so needn't be the mean index squared. At 589 nm the three polarisations have indices of 0.44, 3.01 and 3.32, and coefficients 4πk/λ of 40, 5.4 and 3.0 per μm. The onsets that are given for single polarisations are for linear ones, which needn't be these. Where the polarisations differ much, a real film or powder can be far from their mean, depending on its grains' size and orientation. For the first polarisation, ε₁ is negative, and a flat face would reflect 69% of the light, so the coefficient says how fast light dies away inside the crystal, and not how much of a beam is absorbed. Strong transitions at lower photon energies push at least one polarisation's ε₁ near or below zero there. Local fields and those transitions' lifetimes would move and weaken that resonance, so the values at this wavelength are only rough.", "Sunlight (AM1.5G) offers 39.9 mA/cm² above the band gap of 1.20 eV, of which a film 500 nm thick on a mirror, with no reflection at its front, absorbs 37.6. With only the radiative loss of a perfect absorber with that gap, a film's efficiency would be 31.3%.", "In a magnet one shift for all transitions is crude, and those within an ion's own shell, which colour many such crystals, are missing. Local fields would lower the index and the absorption most for light polarised perpendicular to its layers. In our tests on four layered semiconductors, that index less the one within the layers was 0.2 to 0.6 too high, so a large birefringence may be half the real one, and a small one many times too small or of the wrong sign. If p, d or f levels of Hg and I form a band edge, spin–orbit coupling mixes them, which can shrink the spread between polarisations.", "The remaining notes are on the crystal's structure and ground state.", "The ground state's band edges weren't searched for again with spin–orbit coupling, so its gap with that may be too wide."]}, "run_times": {"this_property": ["HSE06 single point with band energies (16 atoms, 12 k-points, bands at 10 k-points, spin-polarised): 1.7 min on 16 vCPUs (Intel Xeon).", "r²SCAN+rVV10 single point with independent-particle optics (16 atoms, 64 k-points, 249 bands, k·p interpolation between the k-points, spin-polarised): 1.9 min on 16 vCPUs (Intel Xeon).", "r²SCAN+rVV10 single point with independent-particle optics (16 atoms, 64 k-points, 1 k-point for the optics, 38 empty bands, spin-polarised): 76 s on 16 vCPUs (Intel Xeon).", "Together these used 79 vCPU-minutes."]}}